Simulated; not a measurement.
{"material": "amorphous H₃₁B₂₇C₂₃N₁₉ at 2.721 g/cm³", "nominal_atomic_percent": {"B": 27.0, "C": 23.0, "H": 31.0, "N": 19.0}, "how_its_cells_were_made": "Learned potentials (NEPs) cooled 6 melts of about 128 atoms (starting temperature 4000 K) at 140 to 560 K/ps, at the stated density. Of several coolings of each, the amorphous one of lowest energy was annealed by the learned potential PET-MAD. The amorphous ones were 6 from NEP89. VASP, in r²SCAN+rVV10 without spin, then relaxed each glass's atoms at 0 K. Springs hindered gas molecules from forming while it was hot, and where there is Si they also hinder any O from bonding to C or H. The density is an input. So fast a quench leaves far more dangling bonds than a real film has, and the composition may really crystallise or unmix.", "cell": "Number 4 of 6. One cell's values scatter about the glass's.", "atoms_in_the_cell": {"B": 35, "C": 30, "H": 40, "N": 25}, "structure": {"method": "A learned potential's quench, last relaxed in r²SCAN+rVV10 by our DFT code.", "cubic_cell_side_angstrom": 8.833, "positions_angstrom": {"B": [[3.74, 2.95, 2.2], [0.35, 3.53, 8.45], [3.43, 0.15, 8.21], [0.47, 6.67, 4.63], [1.44, 2.34, 2.17], [7.7, 2.4, 1.44], [3.21, 6.95, 6.72], [0.95, 2.76, 4.58], [8.4, 6.23, 0.05], [6.85, 7.98, 2.45], [7.41, 7.53, 4.8], [4.55, 5.57, 8.62], [3.54, 6.84, 4.16], [8.65, 7.7, 7.02], [7.64, 3.74, 6.7], [8.33, 1.03, 3.56], [0.41, 4.53, 1.29], [6.3, 3.78, 2.77], [3.83, 4.89, 2.49], [6.6, 0.98, 3.93], [6.86, 4.56, 0.41], [1.16, 3.38, 6.59], [5.47, 1.27, 0.22], [3.1, 0.95, 0.68], [8.05, 0.38, 0.26], [1.82, 7.04, 8.5], [2.17, 1.86, 8.27], [0.01, 7.33, 1.59], [2.25, 7.62, 1.96], [7.25, 4.89, 4.76], [6.78, 6.01, 7.09], [3.88, 7.78, 0.83], [6.42, 1.69, 5.92], [7.44, 2.19, 4.51], [8.53, 1.46, 7.04]], "C": [[1.15, 4.1, 3.6], [2.23, 4.78, 4.39], [2.67, 1.2, 5.4], [6.93, 1.52, 0.43], [4.77, 3.78, 3.1], [4.96, 0.69, 2.14], [4.33, 6.01, 7.09], [4.02, 0.61, 5.53], [2.6, 6.96, 5.37], [2.68, 6.63, 0.91], [3.08, 3.65, 5.07], [5.46, 7.33, 2.83], [2.86, 4.09, 1.57], [3.15, 3.0, 7.81], [4.92, 0.45, 7.83], [0.55, 0.71, 1.19], [2.67, 3.74, 6.57], [5.62, 7.93, 7.86], [5.56, 6.94, 6.75], [6.73, 4.78, 6.15], [0.01, 1.64, 2.26], [1.47, 3.86, 2.11], [4.49, 3.75, 4.6], [3.5, 5.36, 0.99], [4.34, 8.21, 2.28], [5.05, 1.2, 6.47], [2.45, 2.39, 4.56], [1.6, 5.83, 5.27], [5.14, 6.88, 4.23], [5.92, 7.49, 5.37]], "H": [[2.23, 1.38, 6.36], [0.62, 3.54, 5.47], [6.61, 2.75, 2.13], [3.03, 1.17, 3.04], [2.75, 4.77, 6.84], [0.38, 4.84, 3.59], [5.09, 2.97, 5.07], [2.25, 5.96, 2.87], [2.04, 7.87, 5.28], [3.1, 3.74, 8.59], [1.35, 5.49, 6.24], [7.98, 6.04, 3.23], [1.32, 4.15, 0.06], [0.84, 7.14, 3.61], [5.53, 3.8, 7.77], [0.16, 5.26, 7.2], [7.67, 6.79, 6.77], [4.33, 5.22, 6.37], [0.25, 8.73, 5.28], [4.72, 2.22, 6.66], [4.42, 0.53, 4.55], [6.65, 8.1, 8.08], [5.06, 2.21, 3.38], [4.16, 2.67, 7.85], [4.85, 4.68, 4.96], [6.99, 2.08, 8.34], [4.97, 3.55, 0.45], [8.19, 3.67, 3.46], [5.77, 4.31, 6.13], [7.27, 5.6, 2.0], [2.8, 8.73, 3.69], [5.46, 5.83, 4.22], [1.84, 8.43, 6.99], [5.62, 5.36, 1.81], [5.21, 6.45, 2.29], [1.99, 0.46, 4.97], [5.9, 7.11, 0.79], [3.91, 8.43, 5.85], [5.73, 8.54, 5.39], [5.85, 0.35, 1.55]], "N": [[7.44, 8.6, 3.66], [3.15, 7.98, 3.11], [2.53, 7.98, 7.57], [8.12, 3.65, 0.68], [1.8, 1.53, 0.91], [6.54, 4.93, 1.85], [2.71, 2.12, 3.1], [5.09, 7.12, 0.17], [3.0, 5.61, 3.47], [0.53, 6.8, 8.0], [7.22, 5.72, 8.45], [7.83, 6.1, 4.22], [5.4, 1.26, 3.31], [4.32, 1.66, 1.25], [1.03, 8.28, 1.65], [8.33, 0.14, 7.58], [0.07, 4.25, 7.18], [8.77, 7.79, 5.53], [8.81, 1.67, 4.84], [0.06, 5.92, 1.41], [7.39, 2.37, 6.76], [0.86, 2.23, 7.57], [7.58, 7.98, 1.23], [7.29, 3.64, 3.95], [5.49, 4.2, 8.7]]}}, "density": {"method": "It's an input.", "g_per_cm3": 2.72}, "pressure": {"method": "The static pressure at that density, in r²SCAN+rVV10 by our DFT code.", "known_error": "It was within 1.5 GPa of VASP's in 19 films. It depends on the quench, and isn't a prediction of a deposited film's stress.", "caution": "Some of these results are doubtful; see the notes after them.", "gpa": 32.4, "notes_on_the_results": {"caution": ["At this density the quenched network is strongly compressed, so the values below aren't those of a film that is free of stress."]}}, "thermal_conductivity": {"method": "Calculated by the harmonic theory of Allen and Feldman, in r²SCAN+rVV10 without spin, by our plane-wave PAW DFT code. That relaxed the cell's atoms again at its volume, to 0.003 eV/Å, and found its force constants by perturbation theory, at 500 eV and the k-point (¼, ¼, ¼). They were interpolated to 4×4×4 wavevectors, with the long-ranged forces of the Born charges. A mode's diffusivity sums its couplings to the others by the heat flux, and we gave that sum's delta function a Gaussian's standard deviation of 2.6 meV, which is four spacings of the lower half of the modes. The modes have Bose–Einstein statistics, and the structure is frozen at every temperature. Anharmonicity, the long free paths of sound waves, any electrons' heat and a film's interfaces are left out.", "known_error": "It failed its check, and can read far too low. For 17 films of silicon nitride, silicon and carbon at room temperature, it gave a median 0.7 of the measured value, and 0.4 to 1.0 for eight in ten. It told them apart no better than one constant does. Hydrogenated silicon came out at a third of the measured value, and a bulk diamond-like carbon at under a tenth. Three carbon films read 0.8 to 1.5 at room temperature, and 0.4 to 0.9 at 100 K.", "cautions": ["Some of these results are doubtful; see the notes after them."], "at_300_k_w_per_m_k": 1.66, "along_x_y_and_z_at_300_k_w_per_m_k": [1.78, 1.62, 1.57], "by_temperature_w_per_m_k": {"100 K": 0.431, "150 K": 0.786, "200 K": 1.12, "250 K": 1.41, "300 K": 1.66, "400 K": 2.03, "500 K": 2.28, "600 K": 2.46}, "notes_on_the_results": {"cautions": ["In this cell, halving or doubling the Gaussian changes the value at 100 K by 23%."]}}, "dielectric_response": {"method": "Perturbation theory in r²SCAN+rVV10 by our DFT code, on a shifted 2×2×2 mesh, with the ions' part from the harmonic modes at Γ. One soft mode can dominate that part in a cell.", "known_error": "These weren't checked against measurements, and defect levels in a quenched cell's gap can inflate them. In 16 cells the electronic constant was a median 7% above that of a method in VASP, and the static one 11%.", "electronic_dielectric_constant": 5.6, "static_dielectric_constant": 8.2, "mean_born_charges_e": {"B": 1.63, "C": -0.5, "H": 0.14, "N": -1.9}}, "run_times": ["r²SCAN+rVV10 relaxation, perturbation theory with a field and Allen–Feldman sums in our DFT code (130 atoms): 513 s on 16 vCPUs (AMD EPYC)."]}